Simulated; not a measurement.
{"material": "amorphous SiO₂/largely crystalline HfO₂ with an oxide layer of 50% Ra and 50% Zr", "family": "dipole layers between amorphous silica and largely crystalline hafnia", "design": {"dopant": "Zr", "codopant": "Ra", "share": 50}, "added_cations_1e14_per_cm2": {"Ra": 3.63, "Zr": 3.63}, "method": "Learned potentials made this structure. NEP89 quenched the two films, and PET-MAD relaxed them, and then, with every mass set to 25 u, melted the middle of the stack at 5000 K, held it at 3200 K for 4.5 ps, cooled it to 1400 K in 9 ps and then to 100 K, and relaxed it. r²SCAN at 500 eV (PAW, Γ point, dipole correction) then relaxed it for up to 12 steps, towards 0.12 eV/Å. Atoms tagged 0 stayed where the potentials put them, and those tagged 2 moved as one body. The undoped stacks' and crystalline oxides' values were calculated beforehand in the DFT code, with the same PAW files. A threshold shift is the vacuum step of a blank, which is the same stack with a layer of HfO₂, less this stack's.", "check_against_measurements": "This method missed its check: for six elements, differences between mean shifts were 0.32 V off, where 0.25 was allowed and predicting no change gives 0.44. That supports a large change's direction, and not its size. The other quantities are unchecked. No measured shift was compared for Ra. No measured shift was compared for Zr.", "limits": "There is no silicon channel, gate metal or fixed charge, and the layer was put at the interface by hand. The potentials have no explicit long-range electrostatics. PET-MAD's energies favour large dipoles more than r²SCAN's do, so it probably exaggerates differences between layers. The slab's free faces can set its gap. The melt's height is fixed by an assumed volume for each oxide, which the added thickness mostly repeats.", "note": "This is one small glass. Its step scatters from glass to glass by 0.6 to 1.2 V, depending on the layer, so only the mean of many is a prediction. A state's shares are as the DFT code divides it among the atoms, and another division would give other shares.", "zero_of_the_shifts": "The blank only adds HfO₂ to HfO₂, which should shift nothing, yet its vacuum step lies 0.26 ± 0.05 V from that of the stack with no layer, for an unknown cause. So the zero of these shifts is unsure by about that much, and those from the blank were mostly more negative than the measured ones.", "threshold_shift_of_all_cells_V": {"mean": -0.737, "standard_error": 0.071, "cells": 128, "mean_from_the_stack_with_no_layer": -0.472}, "r2SCAN": {"vacuum_step_hafnia_less_silica_eV": -1.177, "slab_gap_eV": 3.986, "highest_filled_state_shares": {"Si": 0.02, "O": 0.96, "Hf": 0.01, "Ra": 0.0, "Zr": 0.01}, "lowest_empty_state_shares": {"Si": 0.0, "O": 0.41, "Hf": 0.44, "Ra": 0.04, "Zr": 0.11}, "threshold_shift_V": -0.965, "largest_force_left_eV_per_angstrom": 0.511, "dopants": {"Ra": {"effective_coordination_number": 7.05, "oxygen_bond_angstrom": 2.86, "share_of_its_oxygens_on_Si": 0.25, "share_of_its_oxygens_on_Hf": 0.88}, "Zr": {"effective_coordination_number": 5.07, "oxygen_bond_angstrom": 2.067, "share_of_its_oxygens_on_Si": 0.47, "share_of_its_oxygens_on_Hf": 0.53}}, "Si_O_Si_bridges": 42, "oxygens_on_one_Si": 13, "O_O_bonds": 0}, "structure_from_the_learned_potentials": {"cell_angstrom": [10.5, 10.5, 30.0], "elements": "Si Si O O O Si O Si Si O O Si O O Si O O O O O O Si O O Si Si Si Si O O O Si O O O O Si O Si O O O O O Si O O O Si O O Si O Si O O Si O O O Si O Si O O O O O Si O Si O Hf O Hf O O O O O O O O O Hf Hf Hf Hf O O O O O O O Hf Hf Hf O O O O O Hf Hf O O O O Hf O Hf O O O Hf O Hf Hf O Hf O O Hf O O O O Hf Hf Hf O Hf O O O O O Hf O Hf O O O O O O Ra Zr O O Ra Zr O Ra O O O Zr O O Zr O Ra", "tags": "11010011101110000100101101000010011000100000001101111100010111110011101111111111112121212122211211222122222122221212212212121221212111212111122211111111111111111111", "positions_angstrom": [[5.9, 7.023, 12.463], [5.72, 7.519, 9.697], [6.332, 1.3, 5.377], [1.845, 3.542, 16.196], [5.314, 8.679, 8.585], [4.929, 1.329, 6.231], [3.435, 2.374, 10.522], [9.478, 3.033, 9.894], [1.557, 1.583, 12.988], [9.841, 3.925, 7.105], [6.422, 2.967, 11.362], [10.373, 9.695, 12.612], [1.592, 3.099, 12.225], [1.359, 10.039, 5.624], [8.41, 9.022, 7.572], [3.289, 8.158, 5.804], [5.456, 6.79, 6.601], [9.655, 3.831, 11.298], [3.045, 9.826, 7.817], [9.927, 9.384, 7.143], [4.028, 4.074, 12.322], [8.284, 3.799, 7.566], [6.155, 5.48, 12.041], [1.823, 1.778, 14.563], [10.483, 0.13, 6.269], [8.239, 6.336, 14.257], [7.74, 1.018, 6.152], [6.879, 6.454, 7.295], [4.402, 2.863, 6.311], [0.426, 1.409, 7.139], [2.709, 0.653, 12.342], [3.821, 6.833, 6.584], [3.861, 0.31, 5.541], [5.116, 1.015, 12.3], [8.317, 4.742, 13.924], [8.003, 7.577, 6.967], [0.567, 2.962, 7.531], [3.082, 6.84, 8.062], [2.843, 3.686, 11.286], [7.867, 2.301, 7.138], [8.279, 9.181, 9.164], [9.19, 0.723, 5.398], [6.716, 6.516, 8.914], [3.444, 5.372, 5.957], [4.472, 10.071, 8.59], [1.948, 3.514, 6.956], [7.082, 0.324, 10.818], [4.126, 10.397, 10.131], [2.856, 9.693, 6.187], [9.654, 6.669, 13.504], [9.14, 1.409, 9.9], [3.416, 5.755, 9.253], [6.289, 7.944, 11.169], [6.637, 1.426, 11.903], [8.104, 3.951, 9.158], [0.556, 2.949, 9.149], [3.469, 4.04, 6.907], [1.543, 5.643, 13.181], [7.447, 10.14, 6.934], [9.493, 9.521, 13.979], [5.664, 3.993, 12.387], [1.053, 8.559, 12.726], [0.577, 2.521, 15.705], [0.237, 0.792, 12.597], [3.98, 4.497, 8.412], [5.157, 0.792, 7.765], [2.448, 4.97, 10.353], [6.93, 7.154, 13.745], [3.86, 0.979, 11.271], [7.414, 4.981, 6.87], [8.544, 10.398, 10.252], [7.622, 1.434, 13.169], [7.791, 5.481, 20.167], [9.693, 5.563, 20.675], [7.488, 1.998, 20.458], [0.432, 1.09, 16.521], [9.22, 2.774, 21.034], [8.613, 5.208, 18.184], [5.565, 5.582, 20.138], [0.525, 6.399, 16.222], [5.642, 2.78, 21.028], [6.829, 3.753, 16.221], [2.391, 9.611, 24.614], [7.808, 7.232, 19.26], [2.389, 2.926, 23.088], [2.198, 5.343, 16.877], [5.888, 8.175, 23.094], [9.172, 0.153, 17.374], [4.139, 6.772, 22.608], [3.854, 4.621, 17.864], [9.391, 9.607, 24.619], [7.639, 9.294, 22.801], [2.388, 1.55, 24.561], [9.308, 9.001, 21.01], [2.91, 2.788, 20.848], [4.141, 0.261, 24.186], [4.288, 3.956, 19.779], [10.368, 8.08, 14.964], [2.39, 6.801, 24.564], [0.64, 9.294, 22.798], [0.642, 6.773, 22.607], [7.712, 9.604, 18.237], [0.639, 4.044, 22.796], [5.889, 2.927, 23.089], [7.64, 0.26, 24.187], [2.387, 4.359, 24.615], [7.638, 6.774, 22.608], [0.468, 7.833, 19.253], [4.138, 1.523, 22.605], [7.64, 5.51, 24.187], [0.642, 1.522, 22.603], [9.39, 2.926, 23.088], [8.519, 1.616, 18.723], [5.891, 4.355, 24.618], [6.262, 0.296, 20.375], [4.139, 5.51, 24.189], [7.641, 1.522, 22.604], [7.467, 9.064, 20.107], [0.64, 5.51, 24.186], [9.39, 6.797, 24.561], [0.735, 9.478, 20.475], [4.14, 4.045, 22.8], [9.986, 8.792, 16.833], [9.39, 8.176, 23.092], [2.559, 10.486, 20.23], [4.143, 9.297, 22.797], [9.39, 1.546, 24.557], [0.115, 0.022, 18.953], [2.391, 8.177, 23.091], [4.212, 1.059, 20.54], [0.64, 0.261, 24.184], [2.26, 7.97, 20.99], [4.213, 7.117, 20.36], [7.138, 3.688, 19.336], [5.889, 9.604, 24.623], [5.82, 8.196, 20.962], [9.39, 4.357, 24.616], [2.9, 5.428, 20.395], [8.172, 3.291, 17.568], [4.327, 2.05, 18.807], [1.04, 6.26, 20.475], [5.891, 1.545, 24.556], [7.64, 4.045, 22.798], [5.887, 6.796, 24.563], [9.954, 3.368, 16.724], [4.418, 6.631, 10.16], [9.472, 9.579, 11.281], [5.783, 6.58, 16.833], [9.807, 6.775, 17.783], [3.288, 6.278, 15.473], [8.467, 6.869, 15.778], [0.712, 2.672, 19.411], [2.576, 7.246, 13.701], [4.003, 7.708, 18.516], [2.32, 9.572, 17.389], [10.165, 3.005, 14.306], [5.965, 3.454, 13.881], [4.44, 7.422, 13.024], [7.899, 2.783, 14.584], [8.126, 1.472, 16.133], [0.94, 5.467, 18.548], [10.354, 4.614, 12.99], [1.816, 8.498, 15.123], [4.374, 2.558, 15.817]]}, "structure_after_r2SCAN": {"cell_angstrom": [10.5, 10.5, 30.0], "elements": "Si Si O O O Si O Si Si O O Si O O Si O O O O O O Si O O Si Si Si Si O O O Si O O O O Si O Si O O O O O Si O O O Si O O Si O Si O O Si O O O Si O Si O O O O O Si O Si O Hf O Hf O O O O O O O O O Hf Hf Hf Hf O O O O O O O Hf Hf Hf O O O O O Hf Hf O O O O Hf O Hf O O O Hf O Hf Hf O Hf O O Hf O O O O Hf Hf Hf O Hf O O O O O Hf O Hf O O O O O O Ra Zr O O Ra Zr O Ra O O O Zr O O Zr O Ra", "tags": "11010011101110000100101101000010011000100000001101111100010111110011101111111111112121212122211211222122222122221212212212121221212111212111122211111111111111111111", "positions_angstrom": [[6.055, 7.096, 12.426], [5.719, 7.518, 9.688], [6.332, 1.3, 5.377], [1.847, 3.658, 16.318], [5.314, 8.679, 8.585], [4.929, 1.329, 6.231], [3.39, 2.438, 10.517], [9.475, 3.033, 9.887], [1.456, 1.689, 12.987], [9.841, 3.925, 7.105], [6.244, 3.052, 11.204], [9.958, 10.073, 12.802], [1.586, 3.192, 12.216], [1.359, 10.039, 5.624], [8.41, 9.022, 7.572], [3.289, 8.158, 5.804], [5.456, 6.79, 6.601], [9.639, 3.835, 11.278], [3.045, 9.826, 7.817], [9.927, 9.384, 7.143], [3.999, 4.293, 12.227], [8.284, 3.799, 7.566], [6.247, 5.549, 11.999], [1.828, 1.906, 14.545], [10.483, 0.13, 6.269], [8.342, 6.414, 14.215], [7.74, 1.018, 6.152], [6.879, 6.454, 7.295], [4.402, 2.863, 6.311], [0.426, 1.409, 7.139], [2.521, 0.716, 12.249], [3.821, 6.833, 6.584], [3.861, 0.31, 5.541], [5.008, 1.063, 12.25], [8.345, 4.837, 13.807], [8.003, 7.577, 6.967], [0.567, 2.962, 7.531], [3.082, 6.84, 8.062], [2.811, 3.762, 11.252], [7.867, 2.301, 7.138], [8.279, 9.181, 9.164], [9.19, 0.723, 5.398], [6.716, 6.516, 8.914], [3.444, 5.372, 5.957], [4.472, 10.071, 8.59], [1.948, 3.514, 6.956], [6.859, 0.49, 10.554], [4.034, 10.419, 10.106], [2.856, 9.693, 6.187], [9.752, 6.743, 13.475], [9.115, 1.41, 9.867], [3.411, 5.763, 9.244], [6.341, 8.002, 11.106], [6.489, 1.524, 11.75], [8.104, 3.951, 9.158], [0.556, 2.949, 9.149], [3.469, 4.04, 6.907], [1.58, 5.728, 13.066], [7.447, 10.14, 6.934], [9.341, 9.766, 14.28], [5.629, 4.096, 12.288], [0.663, 8.998, 12.84], [0.593, 2.694, 15.712], [0.004, 1.092, 12.659], [3.98, 4.497, 8.412], [5.157, 0.792, 7.765], [2.382, 5.011, 10.288], [7.107, 7.296, 13.658], [3.734, 1.008, 11.242], [7.414, 4.981, 6.87], [8.369, 10.472, 10.226], [7.579, 1.547, 12.931], [7.674, 5.476, 20.063], [9.542, 5.542, 20.619], [7.386, 1.99, 20.245], [0.38, 1.242, 16.488], [9.082, 2.759, 20.874], [8.516, 5.314, 18.091], [5.409, 5.559, 20.119], [0.79, 6.48, 16.05], [5.534, 2.744, 20.878], [6.846, 3.855, 16.077], [2.243, 9.614, 24.455], [7.472, 7.219, 19.226], [2.241, 2.93, 22.929], [2.363, 5.44, 17.046], [5.74, 8.179, 22.935], [9.151, 0.122, 17.103], [3.991, 6.776, 22.449], [3.942, 4.511, 17.87], [9.242, 9.61, 24.46], [7.491, 9.298, 22.642], [2.24, 1.554, 24.402], [9.152, 9.008, 20.849], [2.764, 2.716, 20.745], [3.993, 0.265, 24.026], [4.17, 3.911, 19.772], [10.671, 8.216, 14.651], [2.242, 6.804, 24.404], [0.491, 9.297, 22.639], [0.494, 6.777, 22.448], [7.708, 9.546, 18.008], [0.491, 4.048, 22.636], [5.741, 2.931, 22.929], [7.492, 0.263, 24.028], [2.239, 4.362, 24.456], [7.49, 6.778, 22.448], [0.29, 7.784, 19.108], [3.99, 1.526, 22.445], [7.492, 5.514, 24.028], [0.494, 1.526, 22.444], [9.242, 2.93, 22.929], [8.413, 1.597, 18.513], [5.743, 4.359, 24.458], [6.154, 0.294, 20.14], [3.991, 5.514, 24.03], [7.493, 1.526, 22.445], [7.334, 9.073, 19.896], [0.492, 5.513, 24.027], [9.242, 6.801, 24.402], [0.58, 9.426, 20.276], [3.992, 4.048, 22.641], [10.199, 8.815, 16.612], [9.242, 8.18, 22.933], [2.435, 10.414, 20.02], [3.995, 9.3, 22.638], [9.242, 1.55, 24.398], [-0.005, -0.032, 18.766], [2.243, 8.18, 22.932], [4.068, 0.988, 20.401], [0.492, 0.265, 24.025], [2.114, 7.931, 20.834], [4.028, 7.066, 20.205], [7.031, 3.701, 19.181], [5.741, 9.608, 24.463], [5.56, 8.288, 20.751], [9.242, 4.36, 24.456], [2.726, 5.361, 20.326], [8.147, 3.354, 17.446], [4.152, 1.963, 18.699], [0.872, 6.219, 20.34], [5.743, 1.548, 24.396], [7.492, 4.048, 22.639], [5.739, 6.799, 24.404], [9.929, 3.528, 16.675], [4.43, 6.618, 10.15], [9.02, 9.806, 11.525], [5.94, 6.472, 16.914], [9.881, 6.763, 17.452], [3.643, 5.831, 15.475], [8.526, 6.821, 15.756], [0.622, 2.59, 19.248], [2.985, 6.82, 13.918], [3.532, 7.297, 18.272], [2.299, 9.685, 17.236], [10.222, 3.184, 14.297], [5.929, 3.5, 13.756], [4.616, 7.444, 13.028], [7.852, 2.87, 14.424], [8.112, 1.572, 15.938], [0.821, 5.427, 18.425], [10.395, 4.685, 12.928], [2.195, 8.367, 14.867], [4.34, 2.686, 15.864]]}, "run_times": ["melt and quench of 2 cells with the learned potential PET-MAD, 64 runs (164 atoms): 1,951 to 5,797 s each on 4 vCPUs (AMD EPYC, Intel Xeon).", "r²SCAN relaxation, 128 runs (164 atoms): 260 to 1,866 s each on 16 vCPUs (AMD EPYC, Intel Xeon).", "HSE06 single point, 4 runs (164 atoms): 632 to 1,075 s each on 16 vCPUs (AMD EPYC, Intel Xeon)."]}